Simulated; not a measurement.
{"formula": "Mn2FeWO6", "space_group": "P1", "property": "band gap and magnetic moments under pressure", "method": {"name": "r²SCAN+U (U = 1.7 eV on Mn, 2.5 eV on Fe and 3 eV on W), from cells of slightly less and more volume with the shape and atoms relaxed, at 0 K", "program": "dft", "known_error": "In our tests of r²SCAN on nine mostly stiff crystals without moments, the gap's dE/d ln V was on average 1.0 eV from the measured one and its dE/dP 7 meV per GPa, though a soft crystal's error per GPa can be many times that, and those tests say nothing of a magnet's slopes."}, "notes": ["The slopes leave out spin–orbit coupling, which can change them.", "The remaining notes are on the crystal's structure and ground state.", "In our tests on oxides, the gap in r²SCAN with a U missed measured ones by 0.5 eV on average, and was about as often too wide as too narrow.", "With spin–orbit coupling a gap in r²SCAN+U is usually too narrow, so it needn't be nearer the real one than the gap without.", "r²SCAN+U can choose the wrong magnetic order, or give one to a crystal that really has none.", "With a U, an order of the d orbitals can distort a crystal far more than it really does."], "caution": "Some of these results are doubtful; see the notes after them.", "structure": {"cell": {"a": 5.286, "b": 5.292, "c": 5.53, "alpha": 117.43, "beta": 91.47, "gamma": 119.3}, "sites": [["Mn", "1a", 0, 0, 0], ["Mn", "1a", 0.4925, 0.9879, 0.4834], ["Fe", "1a", 0.7721, 0.546, 0.3276], ["W", "1a", 0.2813, 0.5623, 0.8448], ["O", "1a", 0.0815, 0.7247, 0.1225], ["O", "1a", 0.1635, 0.7041, 0.6335], ["O", "1a", 0.399, 0.4705, 0.1296], ["O", "1a", 0.5326, 0.4598, 0.6458], ["O", "1a", 0.6447, 0.0334, 0.1155], ["O", "1a", 0.9291, 0.1088, 0.6478]], "relaxed_in": "r²SCAN+U (U = 1.7 eV on Mn, 2.5 eV on Fe and 3 eV on W)", "starting_structure": "a calculated one from the Materials Project"}, "values": {"gap_slope_with_pressure_meV_per_GPa": -23.5, "gap_slope_with_log_volume_eV": 3.38, "least_direct_gap_slope_with_log_volume_eV": null, "log_moment_slope_with_log_volume": 0.07, "hydrostatic_bulk_modulus_GPa": 144}, "ground_state": {"method": "r²SCAN+U", "program": "dft", "energy_above_hull_meV_per_atom": 33, "band_gap_eV": 1.77, "band_gap_with_spin_orbit_eV": 1.66, "magnetic_order": "antiferromagnetic"}, "notes_on_the_results": {"notes": ["With 2% less and more volume (steps of 0.02 in ln V), and the shape and atoms relaxed, in the same magnetic order, the pressure changes by +3.06 and −2.71 GPa, which is a bulk modulus of 144 GPa. Each 1% of volume changes a by 0.18%, b by 0.24% and c by 0.42%, and the angles too.", "The r²SCAN+U gap changes by −65 meV when squeezed and by +70 meV when stretched, so dE/d ln V is 3.38 eV and dE/dP is −23.5 meV per GPa.", "The least direct gap changes by −57 meV when squeezed and by +65 meV when stretched. Those make no single slope. The squeezed side alone gives a dE/d ln V of 2.83 eV and the stretched side 3.26, and neither counts as a result.", "The integral of the spin density's size, which is 1.36 μB per atom, changes by −0.14% when squeezed and by +0.12% when stretched, so d ln m/d ln V is 0.07.", "The remaining notes are on the crystal's structure and ground state.", "The crystal's relaxation began in space group R3 with 10 atoms in the primitive cell, and didn't keep that symmetry.", "The lowest calculated mixture of competing phases rests on the fitted energy of Fe, with which that metal's compounds are usually off by 0.1 eV for each of its atoms, and seldom by over 0.3. Alloys and other metal-rich compounds of Fe are left out in r²SCAN+U, and one of them might lower the mixture."]}, "run_times": {"this_property": ["r²SCAN+U relaxation in a fixed cell, 9 runs (20 atoms, 168 k-points, spin-polarised): from 45 s (2 steps) to 3.1 min (6 steps) on 16 vCPUs (AMD EPYC), summing to 21 min.", "r²SCAN+U single point with band energies, 3 runs (20 atoms, 168 k-points, bands at 56 k-points, spin-polarised): 34 to 41 s each on 16 vCPUs (AMD EPYC), summing to 1.9 min.", "Together these used 6.0 vCPU-hours."]}}